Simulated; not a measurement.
{"material": "amorphous Lu₁O₁.₂₉N₀.₁₄ on 4H-SiC", "family": "amorphous insulators on GaN and silicon carbide", "design": {"channel": "4H-SiC", "host": "Lu", "guest": null, "share": 0.5, "nitrogen": 0.1}, "what": "one cell of amorphous Lu₁O₁.₂₉N₀.₁₄", "formula": "Lu42N6O54", "method": "Quenched from the melt with the learned potential PET-MAD, which also gave the vibrations, and relaxed with its cell in r²SCAN (our DFT code). The gap with vibrations is from one snapshot, so its difference from the gap at rest is noisy. A gap is at Γ. It passes over one filled level for every 20 anions, and up to as many empty ones that are spread over fewer than ten atoms. The optical permittivity is from r²SCAN in VASP.", "check_against_measurements": {"summary": "Barriers for holes were compared with 18 photoemission values from three groups, mostly of simple oxides on GaN. A change of insulator within one group's values was 0.63 eV off, against 1.03 eV for predicting no change, but among the metal oxides alone it was hardly better than predicting no change. Barriers for electrons failed the same check (1.6 eV off, no better than no change), and oxynitrides, the interface's own dipole and the other properties are unchecked.", "properties": {"barrier for holes": {"bar": "missed, with an error in a change of 0.63 eV, where 0.5 was allowed and predicting no change gives 1.03", "least_change_taken_as_resolved": "0.65 eV"}}, "failed": {"barrier for electrons": "an error in a change of 1.63 eV, against a bar of 0.50 and 1.60 for predicting no change"}}, "known_limit": "Against 12 measured cases on GaN and SiC, ten of this method's conduction edges were within about 0.8 eV, as often high as low. MgO's was about 3 eV too low, and that of an oxide of Al and Ti 1.5 eV too high. So a change in the barrier for electrons between insulators was no better than predicting none.", "caveats": ["By our own rule, a cell is partly crystallised if its cations' strongest Bragg peak is over half a perfect crystal's. Glassy ones have 0.15 to 0.4 of it, and some lie between.", "The hybrid's gaps of these glasses can miss those of real films by about 2 eV either way. Silica's is 9.9 eV against a measured 8.9 (Afanas'ev and Stesmans, 2000), and MgO's barriers on GaN are 2.3 eV for holes and 0.1 for electrons, against a measured 1.2 and 2.8 (Supardan and colleagues, 2019)."], "quench_ps": 13.8, "partly_crystallised": false, "density_g_cm3": 9.519, "optical_permittivity_zz": 4.002, "gap_ev": {"r2scan": 3.016, "hse06": 3.86, "dielectric_dependent_pbe0": 4.578, "dielectric_dependent_pbe0_with_vibrations": 4.523}, "cations": {"Lu": {"anions_around": 5.905, "median_bond_angstrom": 2.237}}, "largest_force_left_ev_angstrom": 0.041, "structure_from_learned_potential": {"lattice_angstrom": [[11.325, 0.0, 0.0], [0.0, 11.325, 0.0], [0.0, 0.0, 11.325]], "sites_fractional": [["Lu", 0.5198, 0.2558, 0.243], ["O", 0.7021, 0.7912, 0.0634], ["Lu", 0.8055, 0.3891, 0.208], ["Lu", 0.625, 0.8039, 0.7965], ["Lu", 0.8553, 0.8132, 0.5438], ["O", 0.1916, 0.3874, 0.4251], ["O", 0.7702, 0.6834, 0.7963], ["Lu", 0.0159, 0.29, 0.402], ["O", 0.5833, 0.6259, 0.2096], ["O", 0.2032, 0.8486, 0.3782], ["O", 0.7098, 0.68, 0.4597], ["Lu", 0.6906, 0.5122, 0.7611], ["O", 0.854, 0.2008, 0.5106], ["O", 0.932, 0.94, 0.426], ["O", 0.6905, 0.8982, 0.6293], ["Lu", 0.4596, 0.3181, 0.7336], ["Lu", 0.8367, 0.5208, 0.4749], ["Lu", 0.1161, 0.552, 0.4996], ["Lu", 0.357, 0.343, 0.4811], ["Lu", 0.1825, 0.158, 0.7988], ["O", 0.6347, 0.1482, 0.3542], ["Lu", 0.5448, 0.5435, 0.4089], ["O", 0.1009, 0.3183, 0.866], ["O", 0.2174, 0.6607, 0.6237], ["Lu", 0.8632, 0.7119, 0.9565], ["O", 0.1348, 0.7518, 0.1321], ["O", 0.8816, 0.3016, 0.0458], ["O", 0.8874, 0.2257, 0.2742], ["Lu", 0.6525, 0.0742, 0.7384], ["Lu", 0.0801, 0.7441, 0.7563], ["O", 0.9724, 0.8866, 0.6701], ["Lu", 0.7253, 0.7418, 0.2497], ["Lu", 0.3496, 0.9008, 0.7961], ["Lu", 0.2172, 0.1161, 0.2794], ["O", 0.7476, 0.9412, 0.8613], ["Lu", 0.0174, 0.5983, 0.2019], ["O", 0.1752, 0.5946, 0.319], ["Lu", 0.9799, 0.1492, 0.1138], ["Lu", 0.682, 0.9843, 0.0326], ["O", 0.4332, 0.8539, 0.1901], ["Lu", 0.6863, 0.2804, 0.4929], ["O", 0.3683, 0.3326, 0.1102], ["N", 0.4598, 0.4709, 0.6023], ["Lu", 0.9775, 0.438, 0.9513], ["O", 0.3625, 0.622, 0.1028], ["O", 0.9501, 0.4688, 0.3225], ["N", 0.1039, 0.0083, 0.1728], ["O", 0.6654, 0.8965, 0.3421], ["Lu", 0.2536, 0.3667, 0.965], ["Lu", 0.0461, 0.8689, 0.2809], ["O", 0.6204, 0.1329, 0.9233], ["O", 0.7545, 0.4179, 0.6128], ["N", 0.2306, 0.7768, 0.8681], ["Lu", 0.4385, 0.1013, 0.9597], ["Lu", 0.1348, 0.9204, 0.0025], ["Lu", 0.9092, 0.2962, 0.6823], ["O", 0.1326, 0.4792, 0.0823], ["O", 0.0267, 0.6144, 0.8862], ["O", 0.5614, 0.2033, 0.6157], ["Lu", 0.0724, 0.0136, 0.5595], ["Lu", 0.3863, 0.6075, 0.7321], ["O", 0.0405, 0.0823, 0.9371], ["N", 0.429, 0.4286, 0.3111], ["O", 0.5106, 0.0924, 0.1377], ["O", 0.1193, 0.1326, 0.4283], ["O", 0.3507, 0.2427, 0.8722], ["O", 0.9928, 0.4137, 0.5539], ["O", 0.8216, 0.0331, 0.1478], ["Lu", 0.2079, 0.6369, 0.9856], ["O", 0.8051, 0.1726, 0.7857], ["Lu", 0.4952, 0.482, 0.1268], ["Lu", 0.3015, 0.8119, 0.5311], ["O", 0.9626, 0.6609, 0.5392], ["Lu", 0.8054, 0.0675, 0.3379], ["N", 0.6961, 0.4247, 0.3676], ["Lu", 0.506, 0.7476, 0.0489], ["O", 0.4652, 0.0492, 0.7531], ["O", 0.3045, 0.2408, 0.6352], ["O", 0.5107, 0.9002, 0.9352], ["Lu", 0.2387, 0.4216, 0.2424], ["O", 0.8353, 0.4153, 0.8325], ["O", 0.028, 0.1355, 0.6908], ["Lu", 0.3094, 0.7269, 0.2629], ["O", 0.5323, 0.651, 0.8671], ["O", 0.589, 0.3868, 0.8505], ["O", 0.9826, 0.8479, 0.9092], ["N", 0.244, 0.9643, 0.6412], ["Lu", 0.3911, 0.0842, 0.5798], ["O", 0.4285, 0.7049, 0.4204], ["O", 0.2719, 0.0235, 0.9187], ["Lu", 0.5738, 0.8132, 0.5054], ["O", 0.4609, 0.7829, 0.6698], ["O", 0.3066, 0.5106, 0.8712], ["Lu", 0.7235, 0.2888, 0.938], ["O", 0.1289, 0.264, 0.2168], ["O", 0.3865, 0.1679, 0.3718], ["O", 0.873, 0.555, 0.0813], ["Lu", 0.9221, 0.0106, 0.8137], ["O", 0.6366, 0.3489, 0.1144], ["O", 0.9091, 0.7374, 0.2626], ["Lu", 0.5062, 0.9915, 0.2987], ["O", 0.444, 0.9412, 0.4694]]}, "structure_after_r2scan": {"lattice_angstrom": [[11.18, 0.121, 0.147], [0.121, 11.593, -0.472], [0.147, -0.472, 11.189]], "sites_fractional": [["Lu", 0.5435, 0.264, 0.2719], ["O", 0.7085, 0.8052, 0.0683], ["Lu", 0.8002, 0.3826, 0.2239], ["Lu", 0.6329, 0.8057, 0.7769], ["Lu", 0.869, 0.8142, 0.5085], ["O", 0.1763, 0.3868, 0.4198], ["O", 0.7741, 0.6834, 0.81], ["Lu", 0.0057, 0.2911, 0.4124], ["O", 0.6035, 0.607, 0.1477], ["O", 0.1909, 0.8557, 0.3949], ["O", 0.702, 0.664, 0.4321], ["Lu", 0.6804, 0.5233, 0.7964], ["O", 0.859, 0.2176, 0.5265], ["O", 0.9359, 0.9625, 0.4193], ["O", 0.7109, 0.8739, 0.6108], ["Lu", 0.4443, 0.3398, 0.7424], ["Lu", 0.8204, 0.5238, 0.4946], ["Lu", 0.1073, 0.5516, 0.5007], ["Lu", 0.3339, 0.3261, 0.4833], ["Lu", 0.1945, 0.139, 0.7882], ["O", 0.6365, 0.1388, 0.3822], ["Lu", 0.5211, 0.524, 0.433], ["O", 0.0798, 0.3264, 0.8476], ["O", 0.2116, 0.6657, 0.617], ["Lu", 0.868, 0.733, 0.9613], ["O", 0.1321, 0.7494, 0.1374], ["O", 0.8845, 0.3144, 0.0503], ["O", 0.8833, 0.2265, 0.2776], ["Lu", 0.662, 0.0746, 0.738], ["Lu", 0.0745, 0.743, 0.7505], ["O", 0.9864, 0.885, 0.6515], ["Lu", 0.7318, 0.7195, 0.2347], ["Lu", 0.3696, 0.9036, 0.808], ["Lu", 0.2199, 0.1249, 0.2741], ["O", 0.752, 0.9465, 0.851], ["Lu", 0.0155, 0.6042, 0.2183], ["O", 0.1764, 0.5934, 0.3227], ["Lu", 0.9822, 0.1571, 0.1088], ["Lu", 0.6704, 0.9886, 0.0268], ["O", 0.4302, 0.8473, 0.1892], ["Lu", 0.6847, 0.2818, 0.5214], ["O", 0.3606, 0.3243, 0.0876], ["N", 0.4305, 0.4627, 0.5997], ["Lu", 0.9644, 0.4574, 0.9574], ["O", 0.3639, 0.6143, 0.0972], ["O", 0.9372, 0.4764, 0.33], ["N", 0.1038, 0.0138, 0.1712], ["O", 0.67, 0.8874, 0.3325], ["Lu", 0.2326, 0.37, 0.9503], ["Lu", 0.0523, 0.8774, 0.2751], ["O", 0.6044, 0.1386, 0.9182], ["O", 0.7089, 0.4516, 0.6235], ["N", 0.2431, 0.7706, 0.8605], ["Lu", 0.4286, 0.154, 0.997], ["Lu", 0.1458, 0.9291, 0.996], ["Lu", 0.9356, 0.2918, 0.7039], ["O", 0.1249, 0.4864, 0.0787], ["O", 0.028, 0.6197, 0.8844], ["O", 0.5628, 0.209, 0.6487], ["Lu", 0.0876, 0.0096, 0.5443], ["Lu", 0.3738, 0.6153, 0.7282], ["O", 0.0562, 0.0826, 0.9299], ["N", 0.4177, 0.41, 0.3185], ["O", 0.5239, 0.0931, 0.1471], ["O", 0.1225, 0.1444, 0.4303], ["O", 0.3424, 0.2406, 0.8611], ["O", 0.9809, 0.4198, 0.5687], ["O", 0.8201, 0.0451, 0.1326], ["Lu", 0.2071, 0.64, 0.9814], ["O", 0.8172, 0.1728, 0.7959], ["Lu", 0.502, 0.4632, 0.0816], ["Lu", 0.3041, 0.8122, 0.5376], ["O", 0.9514, 0.6568, 0.5519], ["Lu", 0.8056, 0.0661, 0.3281], ["N", 0.6755, 0.3959, 0.377], ["Lu", 0.5147, 0.7382, 0.0403], ["O", 0.5041, 0.9911, 0.7122], ["O", 0.3061, 0.234, 0.6383], ["O", 0.524, 0.885, 0.9298], ["Lu", 0.2393, 0.4195, 0.2394], ["O", 0.8253, 0.4121, 0.8403], ["O", 0.0343, 0.1273, 0.6876], ["Lu", 0.3119, 0.7233, 0.2609], ["O", 0.5318, 0.6493, 0.8497], ["O", 0.5722, 0.4013, 0.8938], ["O", 0.9901, 0.8577, 0.9028], ["N", 0.2549, 0.9779, 0.6564], ["Lu", 0.4098, 0.079, 0.5824], ["O", 0.4262, 0.694, 0.4102], ["O", 0.2946, 0.0329, 0.9355], ["Lu", 0.5782, 0.8074, 0.4898], ["O", 0.4646, 0.7661, 0.6551], ["O", 0.309, 0.4979, 0.8596], ["Lu", 0.7246, 0.2863, 0.9412], ["O", 0.1293, 0.263, 0.2066], ["O", 0.3911, 0.1561, 0.3767], ["O", 0.871, 0.593, 0.0904], ["Lu", 0.9309, 0.0089, 0.8054], ["O", 0.6367, 0.3328, 0.1203], ["O", 0.9125, 0.7479, 0.3014], ["Lu", 0.5088, 0.9888, 0.2984], ["O", 0.4384, 0.9301, 0.4602]]}, "run_times": ["r²SCAN and HSE06 on the channel's crystal in our DFT code (8 atoms): 8 s on 16 vCPUs (Intel Xeon).", "melt, quench and vibrations of the glass with PET-MAD, 6 runs (102 atoms): 1,807 to 3,813 s each on 4 vCPUs (AMD EPYC).", "r²SCAN relaxation of the glass in our DFT code, 6 runs (102 atoms): 217 to 695 s each on 16 vCPUs (AMD EPYC).", "levels of the glass in our DFT code, once with HSE06 and twice with dielectric-dependent PBE0, 6 runs (102 atoms): 584 to 1,230 s each on 16 vCPUs (AMD EPYC, Intel Xeon).", "melt and quench of the insulator on the channel with PET-MAD, 10 runs (274 atoms): 590 to 1,756 s each on 16 vCPUs (AMD EPYC, Intel Xeon).", "r²SCAN relaxation of the stack in our DFT code, 10 runs (370 atoms): 278 to 887 s each on 16 vCPUs (AMD EPYC, Intel Xeon)."]}